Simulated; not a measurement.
{"formula": "CaGeF4", "space_group": "Amm2", "property": "orbital make-up of the electronic states", "method": {"name": "r²SCAN, with Löwdin's projections of the states", "program": "our DFT code", "known_error": "In our tests on 61 crystals, our DFT code and VASP agreed within 0.05 eV on a centre and 1 point on a share nine times in ten, but another choice of orbitals often changes a share by 10 to 60% of itself, and typically moves a centre by 0.1 eV, or by 0.3 for an early metal's d and 0.7 for a metal's p."}, "notes": ["Our DFT code projects the states on free atoms' orbitals, made orthogonal by Löwdin's method, and our own script averages over energy, so counts and shares are approximate.", "A shell's centre is the mean energy of the middle 80% of its filled states, over all its element's atoms, and its marks are the means around their 10% and 90% points. Its count includes its share of the bonds, so a formally empty shell has one too.", "What a shell has below the lowest energy that is counted, as in the 2s bands of N, O and F, is left out, so its count can be short.", "Energies are from the valence-band top, and states are counted down to −12 eV, or −17 for Ge 4s. A shell may have gaps between its marks, so its centre is a mean and needn't be a level. Weight in a distant band can pull a mark far out, and the centre too.", "The shares of the highest filled and the lowest empty state are means over any states that are degenerate with them. Those within 0.3 eV can differ, since a flatter band nearby can outweigh that state.", "The rest of the states lies in shells that aren't named, such as most elements' outer s, or in no orbital, as between the atoms. Most metals' empty p shells aren't projected on, so their neighbours' counts and shares take in part of that weight.", "The empty d shell of Ca is projected on for the shares, and not for the counts.", "The d shell of Ca is wide enough to take in part of the neighbours' states, so its weight in the filled states can be too high.", "The remaining notes are on the crystal's structure and ground state.", "The gap of a halide in r²SCAN is typically 25 to 35% too narrow, by our tests."], "structure": {"cell": {"a": 5.389, "b": 5.519, "c": 5.682}, "sites": [["Ca", "2a", 0, 0, 0], ["Ge", "2b", 0.5, 0, 0.4354], ["F", "8f", 0.2461, 0.2309, 0.2675]], "relaxed_in": "r²SCAN", "starting_structure": "a calculated one from the Alexandria database"}, "values": {"filled_shells": {"Ge 4s": {"electrons_per_atom": 1.8, "centre_eV": -4.13, "lower_mark_eV": -7.8, "upper_mark_eV": -0.2}, "Ge 4p": {"electrons_per_atom": 0.9, "centre_eV": -4.51, "lower_mark_eV": -5.4, "upper_mark_eV": -0.9}, "F 2p": {"electrons_per_atom": 5.7, "centre_eV": -3.96, "lower_mark_eV": -5.5, "upper_mark_eV": -2.7}}, "shares_within_0.3_eV_of_the_valence_band_top_percent": {"F 2p": 46, "Ge 4s": 45, "Ge 4p": 6, "Ca 3d": 1, "the rest": 1}, "shares_within_0.3_eV_of_the_conduction_band_bottom_percent": {"Ge 4p": 62, "Ca 3d": 6, "F 2p": 4, "the rest": 28}, "shares_of_the_highest_filled_state_percent": {"Ge 4s": 47, "F 2p": 45, "Ge 4p": 7, "the rest": 1}, "shares_of_the_lowest_empty_state_percent": {"Ge 4p": 61, "Ca 3d": 6, "F 2p": 3, "the rest": 29}}, "ground_state": {"method": "r²SCAN", "program": "our DFT code", "energy_above_hull_meV_per_atom": 149, "magnetic_order": "none"}, "run_times": {"this_property": ["Our DFT code, r²SCAN single point with density of states, 2 runs (6 atoms, 245 k-points, 2,156-point k-mesh for the density of states): 31 to 33 s each on 4 vCPUs (AMD EPYC).", "Of these, the runs added for the analysis of the shells (methods run: r²SCAN) used 2.2 vCPU-minutes.", "Of these, the runs added for the analysis of the band edges (methods run: r²SCAN) used 2.1 vCPU-minutes.", "A calculation may also rest on runs that weren't added for it."]}}